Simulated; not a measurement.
{"subject": "A step of wet etching: the Zn–O bond of Zn(OH)(H₂O)₂–OSn(OH)₃, attacked in water by H₂O₂, keeping its O–O bond, with 3 further water molecules", "context": "The cluster is a free molecule that stands for one site of an oxide of In, Ga, Zn or Sn, such as IGZO or ITO, with no lattice to hold it. A metal starts with at most four neighbours here, fewer than it has in many solids, and so may react far more easily than its film. Its levels include its uptake of water, which is taken to be fast, so they aren't like for like with a nonmetal's. It can take up only the case's own few waters, which it shares with any second metal, so it may still have too few. The etchant is met in peroxide baths. Clusters and etchants are crossed systematically, so this needn't be a workable etch, and one step's rate isn't a film's etch rate.", "cluster_smiles": "[OH][Sn]([OH])([OH])[O:2][Zn:1]([OH])(<-[OH2])<-[OH2]", "etchant_smiles": "[OH:3]O", "numbered_atoms": "1 is the centre, 2 leaves it, and 3 or an atom like it attacks. Protons on N, O, S and halogens are free to move, so the names are of the starting forms.", "total_charge": 0, "method": {"search": "A learned potential (OrbMol-v2), with a correction for the solvent that we fitted to DFT, searched at random for the complexes, intermediates and saddles, with protons passing directly or by way of the other molecules. It kept only paths on which the named etchant breaks the named bond, though a water may bind the centre too, and which leave the cluster's other bonds whole. So an attack by another of the molecules, on another bond or on a capping group may be faster. It also left out structures with a further bridge to a metal, which can be much lower. Most of that search ran on a quicker network that we taught to copy the potential, which then refined the lowest. A second search tried more of the waters on each metal, and other ways of sharing them and their protons, at the minima and saddles of the likelier paths, and a third did so again at those that then seemed to decide the barrier. DFT converged those that seemed clearly lower, and ωB97M-V chose among them. B3LYP-D4 binds each of a metal's ligands about 10 kJ/mol more weakly than ωB97M-V. That, and its liking for H₃O⁺, were then allowed for in choosing those forms, the paths and the side wells. All structures are closed shells, so no path by way of radicals, or of the solid's own electrons and holes, was searched.", "structures_and_vibrations": "B3LYP-D4 in PySCF, in a C-PCM continuum of water with SMD's radii (but at least 2 Å for metals), then converged the lowest candidates, followed each saddle downhill to both its ends by relaxations in short steps, and gave the vibrations, by differences of its forces. Its basis is def2-SVP on H to F, and def2-TZVP on heavier atoms without the main groups' f functions, with diffuse functions on N, chalcogens and halogens. Every structure, vibration and energy here is from DFT or beyond. ", "energies": "Final energies are single points by PySCF, in the def2-TZVPD basis with density fitting, in SMD's continuum of water at 25 °C, with SMD18's radii for Br and I and at least 2 Å for each metal. Elements past Kr have def2's scalar-relativistic core potentials, and there is no other relativity, no spin–orbit coupling and no counterpoise correction. The second continuum is C-PCM, with 1.2 times the van der Waals radii (1.32 Å for H, and at least 2.4 Å for metals) and no surface tensions. The values in a vacuum are on the same structures. There most ions with two or more negative charges don't bind their last electrons, which only the basis holds in. CCSD(T) is a composite estimate of its basis limit in a vacuum, with ωB97M-V's solvation energy added: Hartree–Fock in quadruple zeta, MP2's correlation extrapolated from triple and quadruple zeta (both by PySCF), and Psi4's DLPNO-CCSD(T) less its local MP2 in triple zeta, with its normal cut-offs, but for a tight one on pairs and looser ones on triples. The bases are jun-cc-pV(n+d)Z for H, B to F and Al to Cl, cc-pwCVnZ for the d block, and aug-cc-pwCVnZ less its highest diffuse shell for the heavier p block, with core potentials from Cu on. The d block's outer cores and the heavier p block's d shells are correlated, and other cores are frozen. On 14 small reactions of ours, the local approximation was 0.014 eV (0.6% of their mean size) from canonical CCSD(T) on average, and at most 0.04 eV (3%), and bound every complex a little too weakly.", "charges_and_bond_orders": "Charges, Wiberg's bond orders (both in intrinsic atomic orbitals) and frontier levels are ωB97M-V's in SMD. Atoms are numbered by their lines in that point's own structure, and angles are in degrees.", "free_energies": "A free energy adds to each method's energy the zero-point and thermal terms of a rigid rotor and harmonic oscillator, with Grimme's free-rotor entropy for soft modes, at 1 mol/L. Each state is the lowest arrangement that was found for it, with no symmetry number or entropy of conformers, so values are for one bond. Changes of conformer and of hydrogen bonds, the moves of protons away from an intermediate's centre or within the reactants' and products' complexes, and a metal's uptake of water are all taken to be fast.", "barriers_and_rates": "The barrier is the largest rise in free energy along the path, from the separate reactants, their complex, or any intermediate that is reached before that rise's top. B3LYP-D4, with estimated thermal terms, judges which minima off the path are so reached. But where such a minimum seemed deep enough to raise the barrier, and its way in lay within about 30 kJ/mol of that top, ωB97M-V at 25 °C settles it for all methods. Every method's barrier is along the path that is lowest by ωB97M-V, which needn't be its own lowest. Rates are Eyring's, with no tunnelling or recrossing. The continuum is that of pure water at 25 °C at every temperature, which is a rough stand-in for a hot or concentrated bath, and its own entropy is counted in the energy. Bringing molecules together costs a gas's entropy here, so a barrier from the separate reactants probably grows too fast with temperature, by roughly 15 kJ/mol in 100 K, and these rates give no reliable activation energy."}, "known_errors": "These calculations missed their check against measurements, in every method. On 31 measured rates of molecules in water, ωB97M-V's barriers are 13 kJ/mol (17%) off on average, which is over a hundredfold in rate. It orders 49 of 53 clearly different pairs of molecules' rates rightly, but its differences are about as far off as the measured ones are large. Against 19 etch rates of Si, Ge and their compounds, each taken as one site's barrier, it's 27 kJ/mol (30%) off, and orders only 16 of 21 clear pairs rightly, so it doesn't predict selectivities. Its 22 activation energies are 30 kJ/mol (51%) too low on average. No molecule tested an oxidation, fluoride's attack on Si, or any bond of Si or Ge but Si–O, and nothing tested HfO₂, ZrO₂, a low-k film or any III–V compound but AlN. For metals, ωB97M-V's barriers are 15 kJ/mol (29%) too low on average for eight exchanges on dissolved Al and Ga. Against nine etch rates of metals' oxides they are 44 (54%) too low, and order only 8 of 14 clear pairs rightly. In our own tests, three new searches in place of the one, with an earlier and less thorough way of following them up, moved 102 barriers by 4 kJ/mol (6%) on average, 13 of them by over 10, and by at most 26. Converging and vibrating the structures again in a triple-zeta basis on every atom moved 21 smaller cases' barriers by 1.2 kJ/mol (1.4%) on average, and by at most 4. The forces leave out the grid's response. Adding it, on a finer grid, moved 34 structures' free energies by 0.3 kJ/mol on average (0.4% of a typical barrier), and by at most 3.", "separate_reactants": {"about": "The zero of every level is the cluster alone at 1 mol/L, and the etchant together with its waters at 1 mol/L, each in the continuum. Its metal has taken up no more water there, so the other levels include any that it then binds.", "cluster": {"centre": "Zn2", "centre's_charge": 1.55, "centre's_neighbours": [{"atoms": "Zn2–O5", "group": "O(Sn), which leaves", "length_ang": 1.94, "bond_order": 0.2, "charge": -1.22, "hydrogen_bonds_accepted": 0}, {"atoms": "Zn2–O1", "group": "OH", "length_ang": 1.889, "bond_order": 0.28, "charge": -1.2, "hydrogen_bonds_accepted": 0, "angle_from_the_leaving_atom": 133}, {"atoms": "Zn2–O3", "group": "OH₂", "length_ang": 2.127, "bond_order": 0.11, "charge": -0.83, "hydrogen_bonds_accepted": 0, "angle_from_the_leaving_atom": 100}, {"atoms": "Zn2–O4", "group": "OH₂", "length_ang": 2.114, "bond_order": 0.1, "charge": -0.83, "hydrogen_bonds_accepted": 0, "angle_from_the_leaving_atom": 101}], "highest_filled_eV": -10.259, "lowest_empty_eV": -0.176}, "etchant_with_its_waters": {"molecules": "H₂O₂ + 3 H₂O", "highest_filled_eV": -10.452}}, "mechanism": "binding first: the metal takes a new group, beside its waters or in place of one, and the bond breaks afterwards", "lowest_path_found": [{"point": "the reactants' complex", "molecules": "SnZnH₁₄O₁₀ + H₂O₂", "free_energy_at_25_C_kJ_per_mol": {"ωB97M-V": -102.0, "PBE0-D3(BJ)": -90.6, "r²SCAN-D4": -114.9, "LC-ωPBE-D3(BJ)": -97.4, "ωB97M-V in C-PCM": -112.9}, "energy_without_thermal_terms_by_ωB97M-V_kJ_per_mol": -174.7, "centre": "Zn6", "centre's_charge": 1.57, "centre's_neighbours": [{"atoms": "Zn6–O5", "group": "OH(Sn), which leaves", "length_ang": 1.988, "bond_order": 0.16, "charge": -1.0, "hydrogen_bonds_accepted": 0}, {"atoms": "Zn6–O7", "group": "OH₂", "length_ang": 2.059, "bond_order": 0.13, "charge": -0.8, "hydrogen_bonds_accepted": 0, "angle_from_the_leaving_atom": 130}, {"atoms": "Zn6–O8", "group": "OH₂", "length_ang": 2.062, "bond_order": 0.14, "charge": -0.85, "hydrogen_bonds_accepted": 0, "angle_from_the_leaving_atom": 111}, {"atoms": "Zn6–O9", "group": "OH₂", "length_ang": 2.11, "bond_order": 0.12, "charge": -0.85, "hydrogen_bonds_accepted": 0, "angle_from_the_leaving_atom": 88}, {"atoms": "Zn6–O13", "group": "OH₂", "length_ang": 2.125, "bond_order": 0.12, "charge": -0.83, "hydrogen_bonds_accepted": 0, "angle_from_the_leaving_atom": 90}]}, {"point": "saddle 1", "what": "Between the two ends of its descents, Zn6–O10 forms.", "unstable_mode_per_cm": "73i", "that_mode_mostly_changes": ["Zn6–O10"], "free_energy_at_25_C_kJ_per_mol": {"ωB97M-V": -83.1, "PBE0-D3(BJ)": -75.0, "r²SCAN-D4": -94.6, "LC-ωPBE-D3(BJ)": -81.1, "ωB97M-V in C-PCM": -98.5}, "energy_without_thermal_terms_by_ωB97M-V_kJ_per_mol": -152.4, "centre": "Zn6", "centre's_charge": 1.56, "centre's_neighbours": [{"atoms": "Zn6–O5", "group": "OH(Sn), which leaves", "length_ang": 1.98, "bond_order": 0.16, "charge": -0.99, "hydrogen_bonds_accepted": 0}, {"atoms": "Zn6–O7", "group": "OH₂", "length_ang": 2.032, "bond_order": 0.15, "charge": -0.8, "hydrogen_bonds_accepted": 0, "angle_from_the_leaving_atom": 118}, {"atoms": "Zn6–O8", "group": "OH", "length_ang": 1.946, "bond_order": 0.21, "charge": -1.0, "hydrogen_bonds_accepted": 2, "angle_from_the_leaving_atom": 108}, {"atoms": "Zn6–O10", "group": "OH(O)", "length_ang": 2.751, "bond_order": 0, "charge": -0.47, "hydrogen_bonds_accepted": 0, "angle_from_the_leaving_atom": 85}, {"atoms": "Zn6–O13", "group": "OH₂", "length_ang": 2.048, "bond_order": 0.14, "charge": -0.85, "hydrogen_bonds_accepted": 0, "angle_from_the_leaving_atom": 94}]}, {"point": "intermediate 1", "what": "an intermediate with the bond whole, and a new group other than water on the metal", "molecules": "SnZnH₁₆O₁₂", "free_energy_at_25_C_kJ_per_mol": {"ωB97M-V": -93.7, "PBE0-D3(BJ)": -73.8, "r²SCAN-D4": -106.1, "LC-ωPBE-D3(BJ)": -83.1, "ωB97M-V in C-PCM": -104.4}, "energy_without_thermal_terms_by_ωB97M-V_kJ_per_mol": -161.6, "centre": "Zn6", "centre's_charge": 1.56, "centre's_neighbours": [{"atoms": "Zn6–O5", "group": "OH(Sn), which leaves", "length_ang": 2.023, "bond_order": 0.15, "charge": -0.99, "hydrogen_bonds_accepted": 0}, {"atoms": "Zn6–O3", "group": "OH₂", "length_ang": 2.116, "bond_order": 0.12, "charge": -0.84, "hydrogen_bonds_accepted": 0, "angle_from_the_leaving_atom": 89}, {"atoms": "Zn6–O8", "group": "OH₂", "length_ang": 2.144, "bond_order": 0.11, "charge": -0.8, "hydrogen_bonds_accepted": 0, "angle_from_the_leaving_atom": 176}, {"atoms": "Zn6–O9", "group": "OH₂", "length_ang": 2.149, "bond_order": 0.1, "charge": -0.8, "hydrogen_bonds_accepted": 0, "angle_from_the_leaving_atom": 98}, {"atoms": "Zn6–O10", "group": "OH(O)", "length_ang": 2.219, "bond_order": 0.1, "charge": -0.5, "hydrogen_bonds_accepted": 0, "angle_from_the_leaving_atom": 91}, {"atoms": "Zn6–O13", "group": "OH₂", "length_ang": 2.17, "bond_order": 0.1, "charge": -0.82, "hydrogen_bonds_accepted": 0, "angle_from_the_leaving_atom": 91}], "imaginary_modes_counted_as_real_per_cm": ["51i"]}, {"point": "saddle 2", "what": "Between the two ends of its descents, H28 moves from O11 to O14.", "unstable_mode_per_cm": "535i", "that_mode_mostly_changes": ["O11–H28", "O14–H28"], "free_energy_at_25_C_kJ_per_mol": {"ωB97M-V": -96.9, "PBE0-D3(BJ)": -78.2, "r²SCAN-D4": -112.1, "LC-ωPBE-D3(BJ)": -87.0, "ωB97M-V in C-PCM": -108.4}, "energy_without_thermal_terms_by_ωB97M-V_kJ_per_mol": -154.8, "note": "By ωB97M-V, with the thermal terms, it lies under a neighbouring minimum, and so is no barrier from that side.", "centre": "Zn6", "centre's_charge": 1.56, "centre's_neighbours": [{"atoms": "Zn6–O5", "group": "OH(Sn), which leaves", "length_ang": 2.043, "bond_order": 0.14, "charge": -0.99, "hydrogen_bonds_accepted": 0}, {"atoms": "Zn6–O3", "group": "OH₂", "length_ang": 2.158, "bond_order": 0.1, "charge": -0.8, "hydrogen_bonds_accepted": 0, "angle_from_the_leaving_atom": 94}, {"atoms": "Zn6–O7", "group": "OH₂", "length_ang": 2.144, "bond_order": 0.11, "charge": -0.83, "hydrogen_bonds_accepted": 0, "angle_from_the_leaving_atom": 89}, {"atoms": "Zn6–O9", "group": "OH₂", "length_ang": 2.16, "bond_order": 0.1, "charge": -0.8, "hydrogen_bonds_accepted": 0, "angle_from_the_leaving_atom": 178}, {"atoms": "Zn6–O11", "group": "O(O)", "length_ang": 2.123, "bond_order": 0.12, "charge": -0.58, "hydrogen_bonds_accepted": 1, "angle_from_the_leaving_atom": 92}, {"atoms": "Zn6–O13", "group": "OH₂", "length_ang": 2.181, "bond_order": 0.1, "charge": -0.82, "hydrogen_bonds_accepted": 0, "angle_from_the_leaving_atom": 91}], "other_changing_bonds": [{"atoms": "O11–H28", "length_ang": 1.217, "bond_order": 0.42}, {"atoms": "O14–H28", "length_ang": 1.196, "bond_order": 0.43}]}, {"point": "intermediate 2", "what": "an intermediate with the bond whole, and a new group other than water on the metal", "molecules": "SnZnH₁₄O₁₁ + H₂O", "free_energy_at_25_C_kJ_per_mol": {"ωB97M-V": -92.1, "PBE0-D3(BJ)": -79.5, "r²SCAN-D4": -106.0, "LC-ωPBE-D3(BJ)": -86.0, "ωB97M-V in C-PCM": -101.6}, "energy_without_thermal_terms_by_ωB97M-V_kJ_per_mol": -161.2, "centre": "Zn6", "centre's_charge": 1.56, "centre's_neighbours": [{"atoms": "Zn6–O5", "group": "OH(Sn), which leaves", "length_ang": 2.016, "bond_order": 0.15, "charge": -0.99, "hydrogen_bonds_accepted": 0}, {"atoms": "Zn6–O7", "group": "OH₂", "length_ang": 2.141, "bond_order": 0.11, "charge": -0.82, "hydrogen_bonds_accepted": 0, "angle_from_the_leaving_atom": 91}, {"atoms": "Zn6–O8", "group": "OH₂", "length_ang": 2.128, "bond_order": 0.11, "charge": -0.84, "hydrogen_bonds_accepted": 0, "angle_from_the_leaving_atom": 89}, {"atoms": "Zn6–O9", "group": "OH₂", "length_ang": 2.076, "bond_order": 0.13, "charge": -0.8, "hydrogen_bonds_accepted": 0, "angle_from_the_leaving_atom": 127}, {"atoms": "Zn6–O10", "group": "O(O)", "length_ang": 2.001, "bond_order": 0.18, "charge": -0.67, "hydrogen_bonds_accepted": 1, "angle_from_the_leaving_atom": 109}]}, {"point": "saddle 3", "what": "Between the two ends of its descents, Zn6–O5 breaks.", "unstable_mode_per_cm": "59i", "that_mode_mostly_changes": ["O5–Zn6"], "free_energy_at_25_C_kJ_per_mol": {"ωB97M-V": -66.3, "PBE0-D3(BJ)": -46.9, "r²SCAN-D4": -78.5, "LC-ωPBE-D3(BJ)": -55.6, "ωB97M-V in C-PCM": -73.3}, "energy_without_thermal_terms_by_ωB97M-V_kJ_per_mol": -136.2, "centre": "Zn6", "centre's_charge": 1.56, "centre's_neighbours": [{"atoms": "Zn6–O5", "group": "OH(Sn), which leaves", "length_ang": 2.739, "bond_order": 0.03, "charge": -0.92, "hydrogen_bonds_accepted": 1}, {"atoms": "Zn6–O9", "group": "OH₂", "length_ang": 2.103, "bond_order": 0.11, "charge": -0.81, "hydrogen_bonds_accepted": 0, "angle_from_the_leaving_atom": 169}, {"atoms": "Zn6–O11", "group": "O(O)", "length_ang": 2.007, "bond_order": 0.19, "charge": -0.68, "hydrogen_bonds_accepted": 1, "angle_from_the_leaving_atom": 72}, {"atoms": "Zn6–O12", "group": "OH₂", "length_ang": 2.072, "bond_order": 0.13, "charge": -0.83, "hydrogen_bonds_accepted": 0, "angle_from_the_leaving_atom": 76}, {"atoms": "Zn6–O13", "group": "OH₂", "length_ang": 2.141, "bond_order": 0.11, "charge": -0.81, "hydrogen_bonds_accepted": 0, "angle_from_the_leaving_atom": 80}, {"atoms": "Zn6–O14", "group": "OH₂", "length_ang": 2.145, "bond_order": 0.11, "charge": -0.83, "hydrogen_bonds_accepted": 0, "angle_from_the_leaving_atom": 101}]}, {"point": "the products' complex", "molecules": "SnH₇O₆⁻ + ZnH₉O₆⁺", "free_energy_at_25_C_kJ_per_mol": {"ωB97M-V": -73.2, "PBE0-D3(BJ)": -60.7, "r²SCAN-D4": -86.7, "LC-ωPBE-D3(BJ)": -68.0, "ωB97M-V in C-PCM": -73.7}, "energy_without_thermal_terms_by_ωB97M-V_kJ_per_mol": -134.5, "centre": "Zn6", "centre's_charge": 1.57, "centre's_neighbours": [{"atoms": "Zn6–O5", "group": "OH(Sn), which leaves", "length_ang": 5.944, "bond_order": 0, "charge": -0.99, "hydrogen_bonds_accepted": 0}, {"atoms": "Zn6–O7", "group": "OH₂", "length_ang": 2.106, "bond_order": 0.12, "charge": -0.84, "hydrogen_bonds_accepted": 0}, {"atoms": "Zn6–O9", "group": "OH₂", "length_ang": 2.042, "bond_order": 0.14, "charge": -0.86, "hydrogen_bonds_accepted": 0}, {"atoms": "Zn6–O11", "group": "O(O)", "length_ang": 1.977, "bond_order": 0.2, "charge": -0.68, "hydrogen_bonds_accepted": 1}, {"atoms": "Zn6–O12", "group": "OH₂", "length_ang": 2.176, "bond_order": 0.1, "charge": -0.8, "hydrogen_bonds_accepted": 0}, {"atoms": "Zn6–O13", "group": "OH₂", "length_ang": 2.071, "bond_order": 0.13, "charge": -0.81, "hydrogen_bonds_accepted": 0}]}], "barrier": {"at_25_C_kJ_per_mol": {"ωB97M-V": 35.7, "PBE0-D3(BJ)": 43.8, "r²SCAN-D4": 36.3, "LC-ωPBE-D3(BJ)": 41.7, "ωB97M-V in C-PCM": 39.6}, "range_over_the_methods_kJ_per_mol": 8.1, "that_range_as_percent_of_ωB97M-V's_barrier": 23, "by_ωB97M-V_it_runs": "from the reactants' complex to saddle 3", "its_parts_by_ωB97M-V_kJ_per_mol": {"energy_in_a_vacuum": 24.5, "the_continuum": 14.0, "zero_point_energy": -2.0, "thermal_enthalpy": 0.6, "minus_T_times_entropy": -1.4}, "the_same_rise_by_the_structures'_B3LYP-D4_kJ_per_mol": 43.0}, "rates": [{"celsius": 25, "barrier_by_ωB97M-V_kJ_per_mol": 35.7, "log10_of_the_rate_per_second_with_1_mol_per_L_of_etchant": {"ωB97M-V": 6.5, "PBE0-D3(BJ)": 5.1, "r²SCAN-D4": 6.4, "LC-ωPBE-D3(BJ)": 5.5, "ωB97M-V in C-PCM": 5.9}}, {"celsius": 80, "barrier_by_ωB97M-V_kJ_per_mol": 35.5, "log10_of_the_rate_per_second_with_1_mol_per_L_of_etchant": {"ωB97M-V": 7.6, "PBE0-D3(BJ)": 6.4, "r²SCAN-D4": 7.5, "LC-ωPBE-D3(BJ)": 6.7, "ωB97M-V in C-PCM": 7.0}}], "net_reaction": {"about": "That bond's reaction with the neutral reagent, between separate molecules in the continuum with no explicit water, each at 1 mol/L but for water, which is pure. Against eight measured equilibria, ωB97M-V's net reactions are 28 kJ/mol (109%) too favourable for the four in which HF replaces a borate's OH, and 6 (47%) off on average for the rest.", "smiles": "OO + [OH][Zn](<-[OH2])(<-[OH2])[O][Sn]([OH])([OH])[OH] >> O[O][Zn]([OH])(<-[OH2])<-[OH2] + [OH][Sn]([OH])([OH])[OH]", "free_energy_at_25_C_kJ_per_mol": {"ωB97M-V": 2.2, "PBE0-D3(BJ)": 5.8, "r²SCAN-D4": 4.3, "LC-ωPBE-D3(BJ)": 4.1, "CCSD(T)": 4.6, "ωB97M-V in C-PCM": 10.0}, "energy_without_thermal_terms_by_ωB97M-V_kJ_per_mol": 27.3}, "other_saddles_or_held_points": {"about": "These are the structures' own B3LYP-D4 energies, with no thermal terms, above the reactants' complex. None is on the paths above.", "list": [{"between": ["the products' complex", "intermediate 1"], "is_a_saddle": true, "energy_kJ_per_mol": 50.3, "changing_bonds_ang": ["O–Zn 2.67", "Zn–O 2.31"]}]}, "starts_in_the_search": 11156, "series": ["Zn(OH)(H₂O)₂ bound to a metal through O, in which what changes is the group that leaves", "Zn(OH)(H₂O)₂–OSn(OH)₃ with each etchant"], "structures_ang": {"the separate cluster": ["O 1.098 -1.063 3.352", "Zn 0.649 -0.524 1.598", "O 0.234 1.559 1.479", "O -1.304 -1.234 1.210", "O 1.498 -0.805 -0.123", "Sn 0.524 -0.113 -1.642", "O 1.264 -0.214 -3.478", "O -1.283 -0.991 -1.502", "O 0.291 1.840 -1.240", "H 2.000 -0.791 3.575", "H 0.158 1.841 0.530", "H -0.598 1.819 1.905", "H -2.008 -0.744 1.663", "H -1.501 -1.165 0.239", "H 1.357 -1.136 -3.773", "H -1.971 -0.546 -2.026", "H -0.407 2.266 -1.766"], "the reactants' complex": ["O 2.343 -0.789 -0.949", "Sn 1.671 0.995 -0.091", "O 0.861 -0.096 1.546", "O 2.408 2.089 -1.673", "O -0.130 0.578 -1.144", "Zn -1.234 -1.051 -0.870", "O -2.621 -1.928 -2.114", "O -0.820 -1.939 0.945", "O 0.304 -2.154 -1.803", "O -1.609 1.933 1.549", "O -1.117 1.219 2.706", "O 3.314 1.292 1.114", "O -2.793 0.155 -0.075", "O 0.636 2.696 0.546", "H 2.896 -1.280 -0.323", "H -1.561 -1.872 1.569", "H 2.912 1.507 -2.262", "H -2.413 -2.824 -2.426", "H -0.358 0.677 2.321", "H -0.110 -1.294 1.292", "H 1.159 -1.706 -1.482", "H 0.357 -3.078 -1.515", "H -0.677 1.377 -1.179", "H -0.751 2.318 1.140", "H -3.537 -1.960 -1.790", "H 4.003 1.757 0.615", "H 1.159 3.199 1.189", "H -2.387 0.821 0.551", "H 1.564 -0.322 2.174", "H -3.467 -0.319 0.436"], "saddle 1": ["O 1.512 -2.374 0.055", "Sn 2.005 -0.395 -0.271", "O 1.127 -0.022 1.777", "O 2.769 -0.661 -2.146", "O 0.024 -0.246 -1.026", "Zn -1.549 -0.933 -0.038", "O -3.363 -0.821 -0.947", "O -1.407 -0.344 1.812", "O 2.115 1.671 -0.261", "O -2.410 1.679 -0.111", "O -2.594 1.915 1.303", "O 3.806 -0.682 0.647", "O -0.993 -2.897 -0.197", "O -0.160 3.011 -0.583", "H 1.930 -2.713 0.861", "H 1.326 0.879 2.081", "H 2.070 -0.567 -2.811", "H -3.541 0.134 -1.040", "H -2.178 1.077 1.682", "H -1.756 -0.971 2.461", "H 2.763 1.972 -0.918", "H -0.124 3.412 -1.464", "H -0.135 0.655 -1.347", "H -1.561 2.175 -0.313", "H -3.427 -1.204 -1.838", "H 4.245 0.170 0.792", "H 0.017 -2.820 -0.062", "H -1.327 -3.477 0.506", "H 0.106 -0.143 1.870", "H 0.709 2.522 -0.475"], "intermediate 1": ["O 0.097 0.448 -2.762", "Sn -1.463 0.865 -1.424", "O -0.628 0.441 2.115", "O -2.477 1.174 0.378", "O -0.663 -0.873 -0.458", "Zn 0.694 -0.814 1.041", "O -2.303 2.390 -2.517", "O 2.169 -0.595 2.580", "O -0.005 -2.535 2.122", "O 1.847 0.766 -0.007", "O 2.279 0.305 -1.315", "O -0.073 2.231 -0.578", "O 2.037 -2.099 -0.077", "O -2.893 -0.329 -2.293", "H 0.180 1.145 -3.430", "H -0.219 1.244 2.472", "H -3.266 0.613 0.433", "H 1.437 0.349 -1.898", "H 1.810 -0.553 3.481", "H 2.702 0.210 2.477", "H -0.975 -2.569 2.173", "H 0.252 -3.371 1.701", "H -0.354 -1.493 -1.136", "H 1.096 1.481 -0.218", "H -1.831 3.214 -2.328", "H -0.440 2.646 0.218", "H 2.819 -2.373 0.427", "H 2.361 -1.435 -0.731", "H -1.381 0.752 1.515", "H -2.807 -1.236 -1.963"], "saddle 2": ["O -3.229 1.658 0.184", "Sn -1.218 1.789 -0.191", "O -0.308 -2.835 1.590", "O -1.391 3.811 -0.511", "O -1.167 -0.323 0.023", "Zn 0.561 -1.390 0.242", "O 1.072 -0.170 1.930", "O -0.594 1.907 1.798", "O 2.412 -2.470 0.511", "O 0.811 -0.417 -2.538", "O 1.525 -0.263 -1.277", "O -1.224 1.266 -2.206", "O 0.008 -2.724 -1.393", "O 0.929 1.946 -0.532", "H -3.623 2.544 0.206", "H -1.126 -3.232 1.250", "H -0.516 4.198 -0.662", "H 0.464 0.633 1.956", "H 0.634 -3.456 -1.510", "H -1.349 1.821 2.401", "H 3.176 -1.996 0.144", "H 2.642 -2.648 1.437", "H -1.776 -0.580 0.732", "H 0.019 0.209 -2.454", "H 1.976 0.178 1.922", "H -1.084 2.053 -2.754", "H 0.211 -2.084 -2.116", "H 1.310 0.880 -0.918", "H -0.550 -2.453 2.450", "H 1.406 2.148 0.288"], "intermediate 2": ["O -0.950 1.752 -2.019", "Sn 1.903 0.538 0.468", "O 1.641 -0.640 2.160", "O 3.589 -0.420 -0.191", "O 0.605 -0.835 -0.497", "Zn -1.325 -1.130 0.006", "O -1.965 -0.725 -1.997", "O -0.665 -1.830 1.905", "O -2.413 -2.893 -0.143", "O -2.034 0.535 0.860", "O -2.789 1.450 0.018", "O 2.977 2.001 1.413", "O 0.165 1.616 1.340", "O 1.563 1.690 -1.217", "H 0.015 1.774 -1.730", "H -1.245 -1.573 2.638", "H 3.354 -1.228 -0.672", "H -1.580 0.166 -2.210", "H -2.149 1.681 -0.699", "H 0.232 -1.396 2.087", "H -2.596 -3.218 -1.040", "H -2.049 -3.648 0.348", "H 0.656 -0.698 -1.456", "H 0.250 1.709 2.302", "H -1.594 -1.343 -2.646", "H 3.920 1.775 1.406", "H 1.956 2.569 -1.108", "H -1.047 2.414 -2.719", "H 2.362 -1.285 2.229", "H -0.787 1.192 1.165"], "saddle 3": ["O 2.059 0.279 -0.582", "Sn 0.616 2.025 -0.632", "O -0.865 3.451 -0.629", "O -0.546 0.814 -1.883", "O -0.187 0.964 0.960", "Zn -0.705 -1.649 0.322", "O 1.634 2.640 -2.302", "O 1.945 3.050 0.560", "O -1.375 -3.635 0.144", "O 1.164 -0.808 2.277", "O 1.179 -1.522 1.000", "O -2.289 -0.607 -0.513", "O -1.468 -1.596 2.321", "O 0.009 -1.738 -1.699", "H 1.767 -0.482 0.057", "H -0.544 4.261 -0.204", "H -0.705 1.227 -2.746", "H 2.938 0.568 -0.291", "H 1.735 2.892 1.494", "H -1.010 -4.112 -0.619", "H -0.971 1.411 1.311", "H -1.210 -4.205 0.913", "H 2.248 3.354 -2.070", "H -0.631 -1.422 2.804", "H -1.816 0.076 -1.077", "H -2.790 -0.106 0.149", "H 0.727 0.045 1.985", "H -1.799 -2.446 2.655", "H -0.065 -0.773 -1.962", "H 0.954 -1.953 -1.743"], "the products' complex": ["O 0.054 -1.749 -0.944", "Sn 1.691 -1.786 0.370", "O 2.967 -2.230 -1.177", "O 1.941 0.384 -0.175", "O 3.295 -1.541 1.630", "Zn -1.492 1.438 -0.255", "O -2.180 -0.549 -0.392", "O 1.454 -3.761 0.870", "O -0.943 1.111 1.684", "O -0.158 0.363 -2.578", "O 0.033 1.336 -1.510", "O -1.129 3.567 0.003", "O -3.427 2.040 -0.680", "O 0.364 -1.080 1.815", "H -0.061 -2.617 -1.360", "H 1.166 0.803 -0.739", "H 2.753 0.511 -0.691", "H -1.359 -1.121 -0.535", "H 0.823 -3.848 1.600", "H -0.391 0.246 1.754", "H 3.545 -0.607 1.692", "H -0.391 1.822 2.047", "H -2.584 -0.855 0.434", "H 2.471 -2.294 -2.007", "H -1.540 3.949 0.797", "H -0.186 3.783 0.079", "H -0.036 -0.500 -2.092", "H -3.523 2.896 -1.129", "H -3.954 1.406 -1.193", "H 0.799 -1.115 2.682"]}, "run_times": ["search by a learned potential (OrbMol-v2) plus a model of solvation (30 atoms): 690 s on 32 vCPUs (AMD EPYC).", "convergence of saddles, with the descents to their ends, by B3LYP-D4 in C-PCM water, in PySCF, 7 runs (30 atoms): 611 to 1,901 s each on 16 vCPUs (AMD EPYC, Intel Xeon).", "relaxation of the lowest candidates by B3LYP-D4 in C-PCM water, in PySCF, 8 runs (30 atoms): 261 to 706 s each on 16 vCPUs (AMD EPYC, Intel Xeon).", "search by a learned potential (OrbMol-v2) plus a model of solvation, 6 runs (12 to 30 atoms): 121 to 1,794 s each on 16 vCPUs (AMD EPYC).", "vibrations by B3LYP-D4 in C-PCM water, in PySCF, 7 runs (30 atoms): 942 to 1,468 s each on 32 vCPUs (AMD EPYC, Intel Xeon).", "def2-TZVPD single points in PySCF, in four functionals in SMD water, and in ωB97M-V also in C-PCM and a vacuum, 14 runs (30 atoms): 706 to 1,250 s each on 8 vCPUs (AMD EPYC, Intel Xeon).", "relaxation of the lowest candidates by B3LYP-D4 in C-PCM water, in PySCF (17 atoms): 304 s on 8 vCPUs (AMD EPYC).", "vibrations by B3LYP-D4 in C-PCM water, in PySCF (17 atoms): 449 s on 16 vCPUs (AMD EPYC).", "relaxation of the lowest candidates by B3LYP-D4 in C-PCM water, in PySCF, 4 runs (4 to 13 atoms): 19 to 226 s each on 4 vCPUs (AMD EPYC).", "vibrations by B3LYP-D4 in C-PCM water, in PySCF, 4 runs (4 to 13 atoms): 13 to 261 s each on 4 vCPUs (AMD EPYC, Intel Xeon).", "search by a learned potential (OrbMol-v2) plus a model of solvation, 2 runs (4 to 9 atoms): 60 to 143 s each on 4 vCPUs (AMD EPYC).", "def2-TZVPD single points in PySCF, in four functionals in SMD water, and in ωB97M-V also in C-PCM and a vacuum, 5 runs (4 to 17 atoms): 22 to 752 s each on 4 vCPUs (AMD EPYC, Intel Xeon)."]}